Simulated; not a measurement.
{"formula": "Au2SnP2", "space_group": "Cmcm", "property": "orbital make-up of the electronic states", "method": {"name": "r²SCAN, with Löwdin's projections of the states", "program": "our DFT code", "known_error": "In our tests on 61 crystals, our DFT code and VASP agreed within 0.05 eV on a centre and 1 point on a share nine times in ten, but another choice of orbitals often changes a share by 10 to 60% of itself, and typically moves a centre by 0.1 eV, or by 0.3 for an early metal's d and 0.7 for a metal's p."}, "notes": ["Our DFT code projects the states on free atoms' orbitals, made orthogonal by Löwdin's method, and our own script averages over energy, so counts and shares are approximate.", "A shell's centre is the mean energy of the middle 80% of its filled states, over all its element's atoms, and its marks are the means around their 10% and 90% points. Its count includes its share of the bonds, so a formally empty shell has one too.", "Energies are from the Fermi level, and states are counted down to −12 eV, or −17 for Sn 5s, Sn 5p and P 3p. A shell may have gaps between its marks, so its centre is a mean and needn't be a level. Weight in a distant band can pull a mark far out, and the centre too.", "Densities of states are of both spins, and are converged to about 5%, except beside narrow peaks and in dips. Those at the Fermi level are averaged over about 0.1 eV, so beside a steep edge they take in its tail.", "The rest of the states lies in shells that aren't named, such as most elements' outer s, or in no orbital, as between the atoms. Most metals' empty p shells aren't projected on, so their neighbours' counts and shares take in part of that weight.", "These states are calculated without spin–orbit coupling, which would split Au 5d and Sn 5p."], "structure": {"cell": {"a": 3.229, "b": 11.375, "c": 11.239}, "sites": [["Au", "4a", 0, 0, 0], ["Au", "4c", 0, 0.2271, 0.25], ["Sn", "4c", 0, 0.4758, 0.25], ["P", "8f", 0, 0.2018, 0.0441]], "relaxed_in": "r²SCAN", "starting_structure": "a calculated one from the Alexandria database"}, "values": {"filled_shells": {"Au 5d": {"electrons_per_atom": 9.5, "centre_eV": -5.06, "lower_mark_eV": -6.9, "upper_mark_eV": -3.6}, "Sn 5s": {"electrons_per_atom": 1.8, "centre_eV": -6.75, "lower_mark_eV": -9.1, "upper_mark_eV": -2.4}, "Sn 5p": {"electrons_per_atom": 2.5, "centre_eV": -2.94, "lower_mark_eV": -7.0, "upper_mark_eV": -0.3}, "P 3p": {"electrons_per_atom": 3.5, "centre_eV": -5.35, "lower_mark_eV": -10.0, "upper_mark_eV": -2.1}}, "states_at_the_fermi_level_per_eV_per_atom": 0.34, "mean_states_per_eV_per_atom_in_ranges_from_the_fermi_level": {"−1.5 to 0 eV": 0.25, "−0.3 to 0 eV": 0.33, "0 to 0.3 eV": 0.31, "0 to 1.5 eV": 0.33}, "shares_at_the_fermi_level_percent": {"Sn 5p": 46, "P 3p": 20, "Au 5d": 11, "Sn 5s": 4, "the rest": 20}, "states_at_the_fermi_level_per_eV_per_atom_of_its_element": {"Au 5d": 0.094, "Sn 5s": 0.071, "Sn 5p": 0.78, "P 3p": 0.17}}, "ground_state": {"method": "r²SCAN", "program": "our DFT code", "energy_above_hull_meV_per_atom": 16, "magnetic_order": "none"}, "notes_on_the_results": {"notes": ["Within 1.5 eV of the Fermi level the density of states, per eV and atom and averaged over about 0.1 eV, is highest (0.38) at the upper end of that range. Within 1.5 eV of the Fermi level it is lowest (0.16) at −1.35 eV."]}, "run_times": {"this_property": ["Our DFT code, r²SCAN single point with density of states (10 atoms, 484 k-points, 2,646-point k-mesh for the density of states): 36 s on 16 vCPUs (AMD EPYC)."]}}